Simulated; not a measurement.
{"formula": "SrCaRh4", "space_group": "F-43m", "property": "orbital make-up of the electronic states", "method": {"name": "r²SCAN, with Löwdin's projections of the states", "program": "our DFT code", "known_error": "In our tests on 61 crystals, our DFT code and VASP agreed within 0.05 eV on a centre and 1 point on a share nine times in ten, but another choice of orbitals often changes a share by 10 to 60% of itself, and typically moves a centre by 0.1 eV, or by 0.3 for an early metal's d and 0.7 for a metal's p."}, "notes": ["Our DFT code projects the states on free atoms' orbitals, made orthogonal by Löwdin's method, and our own script averages over energy, so counts and shares are approximate.", "A shell's centre is the mean energy of the middle 80% of its filled states, over all its element's atoms, and its marks are the means around their 10% and 90% points. Its count includes its share of the bonds, so a formally empty shell has one too.", "Energies are from the Fermi level, and states are counted down to −12 eV. A shell may have gaps between its marks, so its centre is a mean and needn't be a level. Weight in a distant band can pull a mark far out, and the centre too.", "Densities of states are of both spins, and are converged to about 5%, except beside narrow peaks and in dips. Those at the Fermi level are averaged over about 0.1 eV, so beside a steep edge they take in its tail.", "The rest of the states lies in shells that aren't named, such as most elements' outer s, or in no orbital, as between the atoms. Most metals' empty p shells aren't projected on, so their neighbours' counts and shares take in part of that weight.", "The empty d shells of Sr and Ca are projected on for the shares, and not for the counts.", "The d shells of Sr and Ca are wide enough to take in part of the neighbours' states, so their weight at the Fermi level can be too high."], "values": {"filled_shells": {"Rh 4d": {"electrons_per_atom": 8.5, "centre_eV": -2.03, "lower_mark_eV": -3.7, "upper_mark_eV": -0.4}}, "states_at_the_fermi_level_per_eV_per_atom": 1.21, "mean_states_per_eV_per_atom_in_ranges_from_the_fermi_level": {"−1.5 to 0 eV": 1.57, "−0.3 to 0 eV": 1.06, "0 to 0.3 eV": 0.74, "0 to 1.5 eV": 0.54}, "shares_at_the_fermi_level_percent": {"Rh 4d": 91, "Sr 4d": 2, "Ca 3d": 2, "the rest": 6}, "states_at_the_fermi_level_per_eV_per_atom_of_its_element": {"Sr 4d": 0.17, "Ca 3d": 0.12, "Rh 4d": 1.64}}, "structure": {"cell": {"a": 7.6}, "sites": [["Sr", "4a", 0, 0, 0], ["Ca", "4c", 0.25, 0.25, 0.25], ["Rh", "16e", 0.6247, 0.6247, 0.6247]], "relaxed_in": "r²SCAN", "starting_structure": "a calculated one from the Alexandria database"}, "ground_state": {"method": "r²SCAN", "program": "our DFT code", "energy_above_hull_meV_per_atom": 18, "magnetic_order": "none"}, "notes_on_the_results": {"notes": ["Within 1.5 eV of the Fermi level the density of states, per eV and atom and averaged over about 0.1 eV, is highest (2.74) at −0.50 eV. It stays above half of that from −1.18 to −0.33 eV. Within 1.5 eV of the Fermi level it is lowest (0.34) at +1.00 eV."]}, "run_times": {"this_property": ["Our DFT code, r²SCAN single point with density of states, 2 runs (6 atoms, 8×8×8 k-mesh, 15×15×15 k-mesh for the density of states): 28 to 29 s each on 4 vCPUs (AMD EPYC).", "Of these, the runs added for the analysis of the shells (methods run: r²SCAN) used 1.9 vCPU-minutes.", "Of these, the runs added for the analysis of the Fermi level (methods run: r²SCAN) used 1.9 vCPU-minutes.", "A calculation may also rest on runs that weren't added for it."]}}